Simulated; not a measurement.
{"formula": "C4H4O4Pb", "space_group": "P2_1/c", "property": "one free layer's structure and bands, and the energy to peel it off the crystal", "method": {"name": "r²SCAN+rVV10, with HSE06 for the gap that is marked so", "program": "dft", "known_error": "In our tests its exfoliation energies lay within the wide scatter of measurements for three crystals and 35% under the one measurement for a fourth, the gaps of 11 monolayers were on average a fifth narrower than tunnelling spectra give on a substrate (which itself narrows them), and the ionisation energies of three dichalcogenides were within 0.15 eV of the usual values on a substrate, so that with the narrow gaps their affinities came out 0.4 to 0.6 eV too large, while wide-gap BN's ionisation energy was 1.5 eV too small. Those tests were all without HSE06."}, "notes": ["The layer's other figures leave out spin–orbit coupling.", "The shortest contact between the crystal's layers is H–H.", "The layer was relaxed with about 14 Å of vacuum between its images, keeping its symmetry, and wasn't tested for distortions or unstable vibrations. Its cell is converged to about 0.3% by its stress, with any steps made between relaxations in fixed cells.", "The space group and the ground state are the bulk crystal's, as are the sizes of the errors in the later notes, though their warnings about the method hold for the layer too.", "The remaining notes are on the crystal's structure and ground state.", "The gap in r²SCAN+rVV10 is typically 20 to 30% too narrow, by our tests.", "With spin–orbit coupling a gap in r²SCAN+rVV10 is usually too narrow, so it needn't be nearer the real one than the gap without."], "caution": "Some of these results are doubtful; see the notes after them.", "structure": {"free_layer": {"layer_group_in_its_standard_setting": "p2_1/b11", "cell": {"a": 6.583, "b": 8.909, "gamma": 90.0}, "columns": ["element", "x", "y", "height_Å"], "atoms": [["Pb", 0.2411, 0.6583, -0.619], ["Pb", 0.2589, 0.1583, -0.619], ["Pb", 0.7411, 0.8417, 0.619], ["Pb", 0.7589, 0.3417, 0.619], ["H", 0.5455, 0.435, -4.506], ["H", 0.9545, 0.935, -4.506], ["H", 0.6986, 0.1202, -3.775], ["H", 0.8014, 0.6202, -3.775], ["H", 0.0735, 0.0786, -3.583], ["H", 0.4265, 0.5786, -3.583], ["H", 0.6511, 0.9498, -2.939], ["H", 0.8489, 0.4498, -2.939], ["H", 0.1511, 0.5502, 2.939], ["H", 0.3489, 0.0502, 2.939], ["H", 0.5735, 0.4214, 3.583], ["H", 0.9265, 0.9214, 3.583], ["H", 0.1986, 0.3798, 3.775], ["H", 0.3014, 0.8798, 3.775], ["H", 0.0455, 0.065, 4.506], ["H", 0.4545, 0.565, 4.506], ["C", 0.5334, 0.4846, -3.514], ["C", 0.9666, 0.9846, -3.514], ["C", 0.7403, 0.5415, -3.037], ["C", 0.7597, 0.0415, -3.037], ["C", 0.0575, 0.8702, -2.57], ["C", 0.4425, 0.3702, -2.57], ["C", 0.7323, 0.6264, -1.732], ["C", 0.7677, 0.1264, -1.732], ["C", 0.2323, 0.8736, 1.732], ["C", 0.2677, 0.3736, 1.732], ["C", 0.5575, 0.6298, 2.57], ["C", 0.9425, 0.1298, 2.57], ["C", 0.2403, 0.9585, 3.037], ["C", 0.2597, 0.4585, 3.037], ["C", 0.0334, 0.0154, 3.514], ["C", 0.4666, 0.5154, 3.514], ["O", 0.1393, 0.7536, -3.002], ["O", 0.3607, 0.2536, -3.002], ["O", 0.6022, 0.7295, -1.581], ["O", 0.8978, 0.2295, -1.581], ["O", 0.0489, 0.9002, -1.311], ["O", 0.4511, 0.4002, -1.311], ["O", 0.6383, 0.0967, -0.821], ["O", 0.8617, 0.5967, -0.821], ["O", 0.1383, 0.4033, 0.821], ["O", 0.3617, 0.9033, 0.821], ["O", 0.5489, 0.5998, 1.311], ["O", 0.9511, 0.0998, 1.311], ["O", 0.1022, 0.7705, 1.581], ["O", 0.3978, 0.2705, 1.581], ["O", 0.6393, 0.7464, 3.002], ["O", 0.8607, 0.2464, 3.002]], "relaxed_in": "r²SCAN+rVV10"}, "bulk_crystal": {"cell": {"a": 9.519, "b": 6.605, "c": 8.915, "beta": 105.86}, "sites": [["Pb", "4e", 0.0673, 0.2402, 0.3614], ["H", "4e", 0.3146, 0.6524, 0.1424], ["H", "4e", 0.3912, 0.0708, 0.0367], ["H", "4e", 0.4108, 0.6954, 0.0031], ["H", "4e", 0.4912, 0.5527, 0.7083], ["C", "4e", 0.1875, 0.73, 0.4266], ["C", "4e", 0.28, 0.0566, 0.2116], ["C", "4e", 0.3284, 0.7407, 0.5543], ["C", "4e", 0.3826, 0.5364, 0.6279], ["O", "4e", 0.0871, 0.641, 0.9245], ["O", "4e", 0.1426, 0.0462, 0.1428], ["O", "4e", 0.1722, 0.5988, 0.3199], ["O", "4e", 0.3277, 0.1426, 0.3402]], "relaxed_in": "r²SCAN+rVV10", "starting_structure": "a measured one from the Crystallography Open Database"}}, "values": {"exfoliation_energy_meV_per_Å2": 15.2, "exfoliation_energy_meV_per_atom": 17, "layer_band_gap_eV": 3.83, "layer_gap_is_direct": true, "layer_valence_top_at": "Γ", "layer_conduction_bottom_at": "Γ", "layer_band_gap_hse06_eV": 4.69, "layer_band_gap_with_spin_orbit_eV": 3.54, "layer_ionisation_energy_eV": 5.99, "layer_electron_affinity_eV": 2.16, "layer_magnetic_order": "none", "layer_thickness_between_outermost_nuclei_Å": 9.01, "layer_strain_when_freed_percent": {"least": -0.3, "greatest": -0.1}, "layer_spacing_in_the_crystal_Å": 9.16, "shortest_contact_between_layers_Å": 2.38}, "ground_state": {"method": "r²SCAN+rVV10", "program": "dft", "energy_above_hull_meV_per_atom": 100, "magnetic_order": "none"}, "notes_on_the_results": {"notes": ["Where the edges lie is less sure than the gap, since other valleys may come close.", "In HSE06, by the DFT code, at the same positions and without spin–orbit coupling, the layer's gap is 4.69 eV, direct or nearly so. The crystal's gap in HSE06 is 4.71 eV.", "In the DFT code's r²SCAN+rVV10, the layer's gap is 3.54 eV with spin–orbit coupling and 3.83 eV without."]}, "run_times": {"this_property": ["r²SCAN+rVV10 single point, 8 runs (52 atoms): from 10 s to 14 s (both of those: 36 k-points) on 16 vCPUs (AMD EPYC), summing to 97 s.", "r²SCAN+rVV10 relaxation in a fixed cell, 5 runs (52 atoms): from 25 s (12 k-points, cell with vacuum, 6 steps) to 33 s (12 k-points, cell with vacuum, 8 steps) on 16 vCPUs (AMD EPYC), summing to 2.3 min.", "r²SCAN+rVV10 single point with band energies, 4 runs (52 atoms, cell with vacuum): from 18 s (8 k-points, bands at 10 k-points) to 36 s (8 k-points, bands at 39 k-points) on 16 vCPUs (AMD EPYC), summing to 1.8 min.", "HSE06 single point with band energies (52 atoms, 6 k-points, bands at 1 k-point, cell with vacuum): 33 s on 32 vCPUs (AMD EPYC).", "HSE06 single point with band energies (52 atoms, 12 k-points, bands at 1 k-point): 23 s on 16 vCPUs (AMD EPYC).", "r²SCAN+rVV10+SOC single point with band energies, 2 runs (52 atoms, 9 k-points, cell with vacuum): 39 s (bands at 11 k-points) and 40 s (with a search for the band edges over many further k-points) on 16 vCPUs (AMD EPYC).", "Together these used 2.3 vCPU-hours."]}}